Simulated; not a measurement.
{"reaction": "Si(NSi2H6)(OMe)3 → Si(OMe)3 + NSi2H6", "what": "Loss of NSi2H6 from (disilylamino)trimethoxysilane as a radical, in the gas", "ligands": {"NSi2H6": "disilylamido", "OMe": "methoxo"}, "about": "Each species is calculated as one uncharged molecule in vacuum, in its lowest form found, whatever its form in a real solid, liquid or vapour. Molecules are chosen to fill series, and some have never been made.", "series": ["Loss of X from Si(OMe)3X as a radical, in the gas", "Loss of NSi2H6 from Si(NSi2H6)Z3 as a radical, in the gas"], "method": {"program": "The DFT code, in Gaussian basis sets, with all electrons and scalar relativity (X2C).", "structures": "Shapes, conformers and spins were searched with the learned potential OrbMol-v2. The lowest few of each spin were then relaxed in PBE0-D3(BJ), which also gave the harmonic vibrations. That used x2c-TZVPPall on C and H, and the energies' basis on other atoms.", "energies": "Single points on those structures, each with a search for lower electronic states, in x2c-TZVPPall (quadruple zeta from K on) with added diffuse functions, and with no counterpoise correction. Open shells are unrestricted, and so is a singlet where that lowers it. Each species has the spin that is lowest in ωB97M-V, which is the main method. ωB97M(2) is a double hybrid.", "CCSD(T)": "On restricted Hartree–Fock orbitals, in x2c-TZVPPall, plus MP2's change on going to x2c-QZVPPall with added diffuse functions. Hf to Hg instead have cc-pwCVTZ-PP and cc-pwCVQZ-PP, with core potentials. The valence is correlated, with any shells just under it, and the rest is frozen. It isn't extrapolated to a complete basis.", "thermal_terms": "An ideal gas at 1 bar, of rigid rotors with PBE0-D3(BJ)'s unscaled harmonic vibrations. The entropy of modes under about 100 cm⁻¹ is damped by Grimme's formula. Only one conformer counts, so entropies and free energies of floppy molecules are rough. All the methods share these terms, and the spin–orbit shift.", "charges_and_bond_orders": "Intrinsic charges and spin populations come from the DFT code's own form of intrinsic atomic orbitals, and bond orders are Wiberg–Mayer indices in similar orbitals.", "spin_orbit_coupling": "Only degenerate radicals' first-order lowering is counted, from their PBE0 orbitals, or for a free atom from the DFT code's built-in PBE atom."}, "check_against_measurements": "This reaction counts as unchecked, as the check had too few cases like it. On 36 measured main-group bond enthalpies (nearly all to H, halogens or alkyls, and none of them to Ga or In), ωB97M-V is off by a mean of 10 kJ/mol (3.1%), and passes the marks that were set beforehand.", "check_of_the_search": "Of 139 random reactions that were searched again, with 2.5 times the effort and other random starts, 0 of 263 species and 2 of 32 saddles came out over 4 kJ/mol lower. The largest fall in a barrier was 41 kJ/mol (13%). The reaction enthalpies moved by a mean of 0.1 kJ/mol (0.04%). That leaves out 1 whose repeat hadn't ended.", "products_less_reactants": {"enthalpy_at_298_K_kJ_per_mol": {"ωB97M-V": 523.4, "PBE0-D3(BJ)": 494.2, "r²SCAN-D4": 477.1, "ωB97M(2)": 522.2, "CCSD(T)": 521.9}, "agreement": "The 5 values agree on its sign. They span 46 kJ/mol, or 9% of ωB97M-V's.", "its_parts_kJ_per_mol": {"ωB97M-V electronic energy": 536.2, "spin–orbit shift": 0.0, "PBE0-D3(BJ) zero-point energy": -15.9, "heating to 298 K": 3.2}, "PBE0-D3(BJ)_entropy_at_298_K_J_per_mol_K": 205, "ωB97M-V_Gibbs_energy_at_1_bar_kJ_per_mol": {"298 K": 462, "500 K": 421, "700 K": 380}, "D3(BJ)_dispersion's_part_of_PBE0's_value_kJ_per_mol": 24.0}, "the_broken_bond_in_PBE0-D3(BJ)": {"ligand": "NSi2H6", "distances_Å": {"Si–N": 1.712}, "bond_order": 0.8, "relaxed_force_constant_N_per_m": 412, "ligand's_intrinsic_charge_e": -0.4, "ligand's_Bader_charge_e": -0.78, "electronic_energy_to_part_the_unrelaxed_fragments_kJ_per_mol": 524, "their_relaxation_afterwards_kJ_per_mol": {"the rest": -6, "the ligand": -12}}, "ceilings_on_the_rate": {"method": "A rough ceiling, as no path was searched: the equilibrium constant, times the rate at which the two products would rejoin if every collision of hard spheres 5 Å across did so, and at most kT/h. A barrier to rejoining, a change of spin or the need to line up makes the real rate lower, perhaps by powers of ten. It's the forward rate alone, in the high-pressure limit, so a small molecule at a reactor's pressure can be far slower, and a surface far faster. The rates aren't checked against measurements, and an error of 10 kJ/mol changes one 8-fold at 300 °C. The methods share their entropies, whose error can be tenfold too, and isn't in the spread.", "200 °C": {"log10_of_the_rate_per_s": {"ωB97M-V": -37.3, "PBE0-D3(BJ)": -34.1, "r²SCAN-D4": -32.2, "ωB97M(2)": -37.2, "CCSD(T)": -37.1}, "spread_across_methods_in_powers_of_ten": 5.1, "in_ωB97M-V": {"set_by": "the products' parting", "ΔH_kJ_per_mol": 522, "log10_of_the_prefactor_of_exp(−ΔH/RT)_per_s": 20.4}}, "300 °C": {"log10_of_the_rate_per_s": {"ωB97M-V": -27.3, "PBE0-D3(BJ)": -24.6, "r²SCAN-D4": -23.1, "ωB97M(2)": -27.2, "CCSD(T)": -27.1}, "spread_across_methods_in_powers_of_ten": 4.2, "in_ωB97M-V": {"set_by": "the products' parting", "ΔH_kJ_per_mol": 522, "log10_of_the_prefactor_of_exp(−ΔH/RT)_per_s": 20.3}}, "400 °C": {"log10_of_the_rate_per_s": {"ωB97M-V": -20.2, "PBE0-D3(BJ)": -18.0, "r²SCAN-D4": -16.6, "ωB97M(2)": -20.1, "CCSD(T)": -20.1}, "spread_across_methods_in_powers_of_ten": 3.6, "in_ωB97M-V": {"set_by": "the products' parting", "ΔH_kJ_per_mol": 520, "log10_of_the_prefactor_of_exp(−ΔH/RT)_per_s": 20.1}}}, "species": [{"species": "Si(NSi2H6)(OMe)3", "name": "(disilylamino)trimethoxysilane", "formula": "C3H15NO3Si3", "spin": "singlet", "starts_relaxed": {"by the learned potential": 32, "by DFT, until clearly higher": 3}, "in_PBE0-D3(BJ)": {"bonds_to_the_centre": [{"ligand": "NSi2H6", "count": 1, "distances_Å": {"Si–N": 1.712}, "bond_order": 0.8, "relaxed_force_constant_N_per_m": 412, "ligand's_intrinsic_charge_e": -0.4}, {"ligand": "OMe", "count": 2, "distances_Å": {"Si–O": 1.633}, "bond_order": 0.75, "relaxed_force_constant_N_per_m": 469, "ligand's_intrinsic_charge_e": -0.46}, {"ligand": "OMe", "count": 1, "distances_Å": {"Si–O": 1.62}, "bond_order": 0.79, "relaxed_force_constant_N_per_m": 496, "ligand's_intrinsic_charge_e": -0.44}], "angles_degrees": {"N–Si–O": [102, 112, 115], "O–Si–O": [105, 109, 113]}, "centre's_charge_e": {"intrinsic": 1.75, "Bader": 3.25}, "dipole_moment_D": 1.73, "highest_filled_level_eV": -7.58, "orbital_gap_eV": 7.35, "zero_point_energy_kJ_per_mol": 490.2, "entropy_at_298_K_J_per_mol_K": 547, "strongest_harmonic_infrared_bands_[cm⁻¹,km/mol]": [[940, 669], [982, 456], [1047, 277], [1149, 230], [2219, 286]], "atoms_Å": "Si 0.000 0.000 0.000; Si -1.933 1.190 -1.955; N -0.308 0.762 -1.502; Si 0.979 1.077 -2.618; H -2.538 2.157 -1.005; H -1.817 1.849 -3.286; H -2.818 0.009 -2.089; H 2.240 0.568 -2.021; H 0.749 0.400 -3.920; H 1.127 2.534 -2.877; C 0.805 2.254 1.203; O 1.002 0.883 0.940; H -0.102 2.418 1.792; H 0.725 2.831 0.277; H 1.662 2.620 1.769; C 2.038 -1.810 0.091; O 0.686 -1.464 -0.104; H 2.541 -1.103 0.755; H 2.079 -2.806 0.534; H 2.565 -1.832 -0.866; C -1.802 -0.854 1.806; O -1.497 -0.147 0.625; H -1.337 -0.386 2.679; H -1.465 -1.891 1.741; H -2.884 -0.842 1.938"}}, {"species": "Si(OMe)3", "name": "trimethoxosilicon", "formula": "C3H9O3Si", "spin": "doublet", "⟨S²⟩_in_ωB97M-V": 0.751, "starts_relaxed": {"by the learned potential": 32, "by DFT, until clearly higher": 2}, "in_PBE0-D3(BJ)": {"bonds_to_the_centre": [{"ligand": "OMe", "count": 3, "distances_Å": {"Si–O": 1.635}, "bond_order": 0.82, "relaxed_force_constant_N_per_m": 456, "ligand's_intrinsic_charge_e": -0.45}], "angles_degrees": {"O–Si–O": [108]}, "centre's_charge_e": {"intrinsic": 1.34, "Bader": 2.45}, "centre's_intrinsic_spin_population": 0.73, "dipole_moment_D": 0.55, "highest_filled_level_eV": -5.62, "orbital_gap_eV": 3.81, "zero_point_energy_kJ_per_mol": 335.6, "entropy_at_298_K_J_per_mol_K": 427, "strongest_harmonic_infrared_bands_[cm⁻¹,km/mol]": [[823, 181], [1141, 726], [1209, 246], [3029, 204], [3098, 80]], "atoms_Å": "Si 0.000 0.000 0.000; C 1.445 -1.307 1.879; O 1.193 -0.985 0.527; H 1.682 -0.411 2.458; H 2.299 -1.983 1.908; H 0.588 -1.808 2.337; C 0.248 -0.805 -2.572; O 0.193 0.224 -1.608; H 0.373 -0.341 -3.551; H 1.093 -1.473 -2.386; H -0.674 -1.394 -2.581; C -0.594 2.602 0.453; O 0.165 1.447 0.743; H -0.453 2.915 -0.584; H -1.661 2.433 0.629; H -0.255 3.400 1.113"}}, {"species": "NSi2H6", "name": "disilylaminyl radical", "formula": "H6NSi2", "smiles": "[SiH3][N][SiH3]", "spin": "doublet", "⟨S²⟩_in_ωB97M-V": 0.754}], "run_times": ["search over shapes, conformers and spins, with the learned potential OrbMol-v2, 3 runs (9 to 25 atoms): 14 to 155 s each on 4 vCPUs (AMD EPYC).", "PBE0-D3(BJ) relaxations and vibrations, in the DFT code, 2 runs (16 to 25 atoms): 60 to 384 s each on 8 vCPUs (AMD EPYC).", "single points in four functionals, with PBE0's charges and bond orders, in the DFT code, 2 runs (16 to 25 atoms): 38 to 141 s each on 8 vCPUs (AMD EPYC).", "PBE0-D3(BJ) relaxations and vibrations, in the DFT code (9 atoms): 34 s on 4 vCPUs (AMD EPYC).", "single points in four functionals, with PBE0's charges and bond orders, in the DFT code (9 atoms): 33 s on 4 vCPUs (AMD EPYC).", "CCSD(T) in a triple-zeta basis, and MP2 in a quadruple-zeta one, in the DFT code (25 atoms): 29 s on one H200.", "CCSD(T) in a triple-zeta basis, and MP2 in a quadruple-zeta one, in the DFT code (16 atoms): 532 s on 16 vCPUs (AMD EPYC).", "CCSD(T) in a triple-zeta basis, and MP2 in a quadruple-zeta one, in the DFT code (9 atoms): 49 s on 8 vCPUs (AMD EPYC).", "PBE0-D3(BJ) single points of the two unrelaxed fragments, in the DFT code (16 atoms): 9 s on 8 vCPUs (AMD EPYC)."]}